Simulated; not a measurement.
{"material": "anatase TiO₂ with 2 Sc for Ti and 2 interstitial Li in 8 formula units, in the lowest arrangement found, stress-free", "wanted": "its permittivity, soft modes and gap, as a capacitor's dielectric", "series": ["anatase TiO₂ with 2 Sc for Ti in 8 formula units, made neutral, in the lowest arrangement found, stress-free: what makes it neutral changes", "anatase TiO₂ with 2 M for Ti and 2 interstitial Li in 8 formula units, in the lowest arrangement found, stress-free: M changes", "anatase TiO₂ with n times 1 Sc for Ti and 1 interstitial Li, in the lowest arrangement found, stress-free: the share changes"], "method": "Plane-wave PAW DFT in VASP 6.6.1 (a patched build, r10), at 0 K and without spin, in a neutral periodic cell, Ti₆Sc₂Li₂O₁₆. It has a cutoff of 600 eV, mostly the GW potentials, a correction for Pulay stress, and 8 k-points, moved a quarter of a step off Γ. The learned potential PET-MAD relaxed all 27 distinct arrangements of the added and missing atoms. It then searched for distortions from 201 shaken starts, and PBEsol relaxed its lowest 6 minima and went on from the lowest. The arrangements had two searches, of which the second and longer favoured symmetric ones, and replaced the first only if PBEsol put it 3 meV per formula unit lower. As the cell repeats, its added Sc and Li atoms form endless rows of sites under 4 Å apart. Each functional relaxed the atoms and the lattice itself, and went on downhill wherever a vibration at Γ was unstable, alone or with a strain, whose stiffness was taken from the learned potential. So only distortions with this cell's period were tried. Force constants are by central differences: along all 75 directions in PBEsol, and along the soft and polar ones (16 in r²SCAN+rVV10 and 16 in the LDA) in the others, with PBEsol's between the rest. Optical permittivities and Born charges are by perturbation theory, which VASP doesn't have for meta-GGAs. So each permittivity that is labelled r²SCAN+rVV10 has that functional's structure and forces, but PBEsol's optical part and Born charges on that structure. For fields of 1 MV/cm, the atoms are relaxed at fixed strain under the field's forces on their zero-field Born charges, with the symmetry that the field leaves. Gaps are on a finer mesh through Γ. A hybrid's is for the r²SCAN+rVV10 structure, as PBEsol's gap there plus the hybrid's change from it on a coarse mesh. The dielectric-dependent hybrid is PBE0 with its share of exact exchange set to 1 over PBEsol's mean optical permittivity there.", "definitions": "Permittivities are relative and at fixed strain, for one domain with classical ions at 0 K, and have no part from moving walls, hopping defects or carriers. a, b and c are the conventional axes of the ideal anatase structure, as this cell deforms them. Where it shears them, values along a, b and c are along the three perpendicular directions that lie nearest to them. A mean is a third of the trace. A numerical range is for every force constant being 0.1 eV/Å² stiffer or softer, and a permittivity is given as over a value where a direction that carries a dipole is too flat to resolve. The permittivity between two fields is the change in electric displacement over the change in field, each applied to the relaxed cell. An axis's soft mode is the lowest transverse vibration that gives at least a tenth of the ions' permittivity along it, or else the one that gives most. Where several give about a tenth, a slight change in the forces can change which that is. A negative frequency is an imaginary one. A polar distortion is one that allows a polarisation which the ions on their ideal sites wouldn't, and may be only a dopant's off-centring. Shifts are from the nearest ideal sites, less the anions' mean shift. Their polarisation has no part from the electrons, and includes that of the atoms that move around a dopant or vacancy, which isn't ferroelectricity. Space groups hold within 0.012 Å, and coordinations are Hoppe's effective ones. A cell's framework is the bonds of the cations on Ti's sites, up to 1.3 times each one's mean length. The cell counts as its phase while it keeps most of the ideal framework's bonds, gains few others, and keeps roughly its shape, so it may be tilted, distorted, or rebuilt around a dopant.", "known_errors": ["Against measurements, where the first method is judged by marks that were set beforehand. In these checks alone, a cell with any polar distortion counts as having a 1/ε of 0, since none of the measured crystals is ferroelectric.", "1/ε of rutile, anatase, SnO₂ and GeO₂ at room temperature, in r²SCAN+rVV10, PBEsol and the LDA: 7 values are off by a mean 27%, 31% and 21%, or with signs −23%, −31% and −19% (mark 20%). That misses.", "1/ε of rutile, titanates and BaZrO₃ under 50 K, in r²SCAN+rVV10, PBEsol and the LDA: 6 values are off by a mean 32%, 49% and 31%, or with signs −27%, −49% and −2.7% (mark 20%). That misses.", "1/ε between undoped oxides or their axes, in r²SCAN+rVV10, PBEsol and the LDA: 20 changes are off by 23%, 24% and 26% of their mean size (mark 50%); the sign is right in 20, 20 and 20 of 20 (mark 80%). That passes. Scored again afterwards, with each polar cell's own permittivity: 20 changes are off by 24%, 26% and 26% of their mean size; the sign is right in 20, 19 and 20 of 20.", "1/ε with doping or alloying, in rutile, perovskites and MgO, where Al in rutile has only a sign, in r²SCAN+rVV10, PBEsol and the LDA: 7 changes are off by 132%, 122% and 136% of their mean size (mark 50%); the sign is right in 8, 5 and 7 of 10 (mark 80%). That misses. Scored again afterwards, with each polar cell's own permittivity: 7 changes are off by 62%, 72% and 63% of their mean size; the sign is right in 8, 6 and 7 of 10.", "SrTiO₃'s permittivity between ±1 MV/cm at room temperature, from a fit that is probably extrapolated, and which of two directions in rutile a field lowers more, in r²SCAN+rVV10, PBEsol and the LDA: 1 value is off by 39%, 54% and 17%, or with signs 39%, 54% and 17% (mark 30%); the sign is right in 1, 1 and 1 of 1 (mark 100%). That misses.", "Undoped oxides' soft modes at room temperature, in r²SCAN+rVV10, PBEsol and the LDA: 11 values are off by a mean 17%, 27% and 15%, or with signs −14%, −27% and −9% (mark 15%). That misses.", "Undoped oxides' lattice constants at room temperature, in r²SCAN+rVV10, PBEsol and the LDA: 12 values are off by a mean 0.2%, 0.3% and 1.2%, or with signs −0.2%, −0.3% and −1.2% (mark 0.5%). That passes.", "Undoped oxides' optical permittivity, which for the first method is PBEsol's on its structure, in r²SCAN+rVV10, PBEsol and the LDA: 7 values are off by a mean 15%, 16% and 15%, or with signs 15%, 16% and 15% (mark 10%). That misses.", "Undoped oxides' gaps, mostly optical ones, in HSE06, the dielectric-dependent hybrid, r²SCAN+rVV10, PBEsol and the LDA: 18 values are off by a mean 8%, 6%, 29%, 42% and 40%, or with signs −2.6%, 3.0%, −29%, −42% and −40% (mark 10%); 11 changes are off by 38%, 20%, 38%, 48% and 43% of their mean size (mark 50%); the sign is right in 10, 11, 10, 9 and 10 of 11 (mark 80%). That passes.", "A ferroelectric cell's permittivity is that of one frozen domain. So a dopant or strain that makes it more polar can lower it here, and yet raise it at room temperature, by bringing the Curie point nearer. No such permittivity has a check against measurements.", "A finer k-mesh moved a soft mode's force constant by up to 0.1 eV/Å² in rutile, anatase and SrTiO₃, which is about 3% of a permittivity of 100, and 30% of one of 1,000. Equivalent axes can differ by as much. Four cases were repeated whole on finer meshes, which moved their gaps by under 1%.", "In the first 63 repeats in Quantum ESPRESSO, with other potentials, PBEsol's 1/ε differed by a median 3%. Soft crystals differed more: KTaO₃'s permittivity was about 330 here and 2,500 there, and BaO's 109 and 75.", "A doped cell is one arrangement, and not an average over them. So the arrangement, and the cell's shape, can decide the sign of a change, and of a trend with the share.", "The learned potential slightly favours polar forms. Of the first 135 cells that were searched again from another seed, two ended lower, by 1 and 4 meV per formula unit. "], "doubts": ["Some of these results are doubtful; see the notes after them."], "static_permittivity_along_a_b_c": {"r²SCAN+rVV10": [141, 43.7, 21.5], "PBEsol": [81.2, 45.9, 22.8], "LDA": [120, 40.2, 21.2]}, "mean_static_permittivity": {"r²SCAN+rVV10": 68.6, "PBEsol": 50.0, "LDA": 60.4}, "principal_static_permittivities": {"r²SCAN+rVV10": [20.5, 44.1, 141], "PBEsol": [21.5, 44.7, 83.6], "LDA": [20.7, 40.7, 120]}, "optical_permittivity_along_a_b_c": {"PBEsol on the r²SCAN+rVV10 structure": [5.72, 5.84, 5.37], "PBEsol": [5.64, 5.8, 5.36], "LDA": [5.78, 5.89, 5.41]}, "along a (the most polarisable axis in PBEsol)": {"static_permittivity's_numerical_range": {"r²SCAN+rVV10": [131, 152], "PBEsol": [77.6, 85.6], "LDA": [113, 127]}, "permittivity_between_fields_of_±1_MV_per_cm": {"r²SCAN+rVV10": 115, "PBEsol": 138, "LDA": 92.3}, "polarisation_gained_in_each_field_uC_per_cm2": {"r²SCAN+rVV10": [10.1, 10.1], "PBEsol": [12.13, 12.13], "LDA": [8.08, 8.08]}, "energy_stored_in_each_field_J_per_cm3": {"r²SCAN+rVV10": [3.95, 3.95], "PBEsol": [4.44, 4.44], "LDA": [3.55, 3.55]}}, "soft_mode_along_a_b_c_per_cm": {"r²SCAN+rVV10": [96, 82, 351], "PBEsol": [116, 80, 148], "LDA": [103, 81, 355]}, "its_share_of_the_ions'_permittivity": {"r²SCAN+rVV10": [0.8, 0.14, 0.22], "PBEsol": [0.61, 0.14, 0.13], "LDA": [0.83, 0.11, 0.35]}, "the_cell's_lowest_and_highest_optical_vibration_per_cm": {"PBEsol": [70, 783]}, "gap_eV": {"r²SCAN+rVV10": 2.49, "PBEsol": 2.15, "LDA": 2.01, "HSE06": 3.63, "dielectric-dependent hybrid": 3.71}, "dielectric-dependent_hybrid's_share_of_exact_exchange": 0.177, "space_group": {"r²SCAN+rVV10": "P-1", "PBEsol": "P-1", "LDA": "C2/m"}, "a_b_c_A": {"r²SCAN+rVV10": [3.909, 3.882, 9.493], "PBEsol": [3.909, 3.878, 9.503], "LDA": [3.872, 3.845, 9.403]}, "angles_deg": {"r²SCAN+rVV10": [90.6, 90.0, 90.0], "PBEsol": [90.5, 90.0, 90.1], "LDA": [90.6, 90.0, 90.0]}, "volume_per_formula_unit_A3": {"r²SCAN+rVV10": 36.01, "PBEsol": 36.01, "LDA": 35.01}, "mean_polar_shift_of_Ti_along_a_b_c_A": {"r²SCAN+rVV10": [0.0, 0.0, 0.0], "PBEsol": [0.0, 0.0, 0.0], "LDA": [0.0, 0.0, 0.0]}, "what_explains_them_in_r²SCAN+rVV10": {"by_element": {"Sc": {"mean_bond_A": 2.078, "shortest_bond_A": 2.028, "coordination": 5.9, "largest_shift_A": 0.02, "mean_PBEsol_born_charge_along_a_b_c_e": [3.98, 4.86, 3.99]}, "Ti": {"mean_bond_A": 1.946, "shortest_bond_A": 1.85, "coordination": 5.6, "largest_shift_A": 0.1, "mean_PBEsol_born_charge_along_a_b_c_e": [6.09, 5.94, 5.31]}, "O": {"largest_shift_A": 0.26, "mean_PBEsol_born_charge_along_a_b_c_e": [-2.89, -2.95, -2.61]}, "Li": {"mean_bond_A": 1.951, "shortest_bond_A": 1.92, "coordination": 4.5, "largest_shift_A": 0.31, "mean_PBEsol_born_charge_along_a_b_c_e": [0.86, 0.9, 0.92]}}, "framework's_bonds": {"ideal": 48, "lost": 0, "new": 0}, "valence_edge": {"over_the_mean_potential_at_the_oxygen_cores_eV": 122.13, "elements'_shares": {"O": 0.95, "Ti": 0.05}}, "conduction_edge": {"over_the_mean_potential_at_the_oxygen_cores_eV": 124.62, "elements'_shares": {"Ti": 0.97}}}, "changes": {"from": "anatase TiO₂, stress-free", "1000 over the mean static permittivity": {"r²SCAN+rVV10": -6.4, "PBEsol": 0.7, "LDA": -5.8, "methods_agree_on_the_sign": "no"}, "the permittivity between fields of ±1 MV/cm along the most polarisable axis": {"r²SCAN+rVV10": 57.7, "PBEsol": 75.4, "LDA": 39.2, "methods_agree_on_the_sign": "yes"}, "the gap, in eV": {"r²SCAN+rVV10": -0.06, "PBEsol": 0.01, "LDA": -0.1, "HSE06": -0.06, "dielectric-dependent hybrid": 0.21, "methods_agree_on_the_sign": "no"}}, "r²SCAN+rVV10_structure": {"cell_A": [[3.908, 3.881, -0.019], [3.91, -3.883, 0.02], [-0.002, 0.048, -9.493]], "fractional_positions": {"Sc": "0.9987 0.5026 0.5016; 0.2513 0.2474 0.2484", "Ti": "0.4952 0.0048 0.4934; 0.9834 0.9986 0.0038; 0.2666 0.7514 0.7462; 0.7547 0.2405 0.7454; 0.7548 0.7452 0.2566; 0.4953 0.5095 0.0046", "O": "0.9910 0.5091 0.2828; 0.0108 0.4878 0.7338; 0.0051 0.0018 0.7876; 0.5061 0.9925 0.2929; 0.2392 0.2622 0.0162; 0.2590 0.2409 0.4672; 0.4930 0.0077 0.7264; 0.9872 0.9941 0.1990; 0.2628 0.7559 0.5510; 0.2449 0.7482 0.9624; 0.4990 0.4959 0.7875; 0.7438 0.2383 0.5507; 0.7570 0.7423 0.0236; 0.7439 0.7575 0.4571; 0.7510 0.2541 0.9625; 0.5062 0.5117 0.1993", "Li": "0.9952 0.5036 0.9679; 0.2548 0.2464 0.7821"}}, "notes_on_the_results": {"doubts": ["The functionals end in different space groups, which adds to their differences.", "In PBEsol a field of 1 MV/cm seems to switch the cell to another polarisation or form, which may even lie slightly lower, so the permittivity between the fields includes that jump, and may not be reversible."]}, "run_times": ["a search with the learned potential PET-MAD (26 atoms): 201 s on 16 vCPUs (AMD EPYC).", "a search with the learned potential PET-MAD (26 atoms): 182 s on 32 vCPUs (Intel Xeon).", "PBEsol relaxation in VASP, 7 runs (26 atoms): 147 to 264 s each on 16 vCPUs (AMD EPYC, Intel Xeon).", "PBEsol forces on displaced atoms in VASP, 4 runs (26 atoms): 668 to 1,238 s each on 16 vCPUs (AMD EPYC, Intel Xeon).", "r²SCAN+rVV10 relaxation in VASP (26 atoms): 1,133 s on 16 vCPUs (Intel Xeon).", "PBEsol permittivity and Born charges by perturbation theory in VASP, 2 runs (26 atoms): 668 to 841 s each on 16 vCPUs (AMD EPYC, Intel Xeon).", "r²SCAN+rVV10 forces on displaced atoms in VASP, 5 runs (26 atoms): 566 to 1,139 s each on 16 vCPUs (AMD EPYC, Intel Xeon).", "r²SCAN+rVV10 relaxation under constant forces in VASP, 2 runs (26 atoms): 599 to 1,312 s each on 16 vCPUs (AMD EPYC).", "r²SCAN+rVV10 levels on a fine mesh in VASP (26 atoms): 450 s on 16 vCPUs (AMD EPYC).", "PBEsol relaxation under constant forces in VASP (26 atoms): 285 s on 16 vCPUs (AMD EPYC).", "PBEsol levels on a fine mesh in VASP, 2 runs (26 atoms): 270 to 432 s each on 16 vCPUs (AMD EPYC).", "LDA relaxation in VASP (26 atoms): 545 s on 16 vCPUs (Intel Xeon).", "LDA forces on displaced atoms in VASP, 2 runs (26 atoms): 178 to 631 s each on 16 vCPUs (AMD EPYC).", "LDA permittivity and Born charges by perturbation theory in VASP (26 atoms): 585 s on 16 vCPUs (Intel Xeon).", "LDA relaxation under constant forces in VASP (26 atoms): 143 s on 16 vCPUs (AMD EPYC).", "LDA levels on a fine mesh in VASP (26 atoms): 178 s on 16 vCPUs (Intel Xeon).", "HSE06 single point in VASP (26 atoms): 794 s on 32 vCPUs (AMD EPYC).", "dielectric-dependent hybrid single point in VASP (26 atoms): 521 s on 32 vCPUs (Intel Xeon)."]}